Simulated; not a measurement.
{"formula": "Cs3In2Cl9", "space_group": "R-3c", "property": "Bader charges", "method": {"name": "r²SCAN+rVV10, with Bader's analysis of the density", "program": "our DFT code", "known_error": "In our tests on over 100 crystals, our DFT code's and VASP's mean charges of an element differed by 0.01 e in the median, and by about 0.3 e at most, in perchlorates, where our DFT code's match a calculation with all the electrons."}, "notes": ["A Bader charge is not an oxidation state: in a salt it's usually smaller, and in an alloy it also counts how the atoms share the space.", "Our own script averages the atoms' charges, and gives any maximum of the density on a bond between two like atoms of a non-metal or metalloid to those atoms.", "The remaining notes are on the crystal's structure and ground state.", "The gap of a halide in r²SCAN+rVV10 is typically 25 to 35% too narrow, by our tests."], "values": {"mean_charges_e": {"Cs": 0.88, "In": 1.73, "Cl": -0.68}, "mean_basin_volumes_Å3": {"Cs": 36.4, "In": 13.8, "Cl": 30.9}}, "structure": {"cell": {"a": 12.637, "c": 18.01}, "sites": [["Cs", "18e", 0.3398, 0, 0.25], ["In", "12c", 0, 0, 0.1505], ["Cl", "18e", 0.8456, 0, 0.25], ["Cl", "36f", 0.0036, 0.1733, 0.4117]], "relaxed_in": "r²SCAN+rVV10", "starting_structure": "a measured one from the Crystallography Open Database"}, "ground_state": {"method": "r²SCAN+rVV10", "program": "our DFT code", "energy_above_hull_meV_per_atom": 0, "magnetic_order": "none"}, "run_times": {"this_property": ["Our DFT code, r²SCAN+rVV10 single point with Bader charges (28 atoms, 50 k-points): 20 s on 16 vCPUs (AMD EPYC)."]}}